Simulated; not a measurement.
{"formula": "AgAuO2", "space_group": "P2_1/c", "property": "point defect", "of": {"defect": "Cl on O's site"}, "method": {"name": "HSE06 supercell at one k-point, with the atoms held where r²SCAN left them after a search in PBEsol, and corrected for its size", "program": "VASP 6.6.1, with our DFT code for the band gap and the permittivities, and pydefect 0.10.1 for the correction"}, "notes": ["Charges from +1 to −1 were calculated, in a supercell of 64 atoms whose images lie 10.3 Å apart. There, at one mean-value k-point, away from Γ, VASP relaxed eleven defect structures with PBEsol, and then, with r²SCAN, the best at each charge that the defect held. A relaxation stops, often at its first step in the second functional, once it is predicted to gain under 4 meV more in the first or 8 meV in the second, and that gain is counted. One that runs out of steps may have up to 50 meV left. The size correction (after Kumagai and Oba) uses a static permittivity of 8.6 to 17.8 by axis.", "Each charge's spin was chosen at a k-point that splits degenerate levels, and in PBEsol unless another came close there, so a higher one may be the true one. Only the nearest neighbours are listed, so longer bonds may be left out.", "The remaining notes are on the crystal's structure and ground state.", "r²SCAN puts Cu's and Ag's filled d levels too high, so such a compound's gap is typically 0.8 to 1.5 eV too narrow, and can close."], "caution": "Some of these results are doubtful; see the notes after them.", "structure": {"cell": {"a": 5.663, "b": 3.852, "c": 5.478, "beta": 104.6}, "sites": [["Ag", "2a", 0, 0, 0], ["Au", "2d", 0.5, 0, 0.5], ["O", "4e", 0.3021, 0.2062, 0.7202]], "relaxed_in": "r²SCAN", "starting_structure": "a calculated one from the Materials Project"}, "values": {"host_band_gap_eV": 1.81, "stable_charges": [1, 0, -1], "transition_levels": [{"charges": "+1/0", "above_valence_band_eV": null, "below_conduction_band_eV": null}, {"charges": "0/-1", "above_valence_band_eV": null, "below_conduction_band_eV": null}]}, "ground_state": {"method": "r²SCAN", "program": "our DFT code", "energy_above_hull_meV_per_atom": 0, "magnetic_order": "none"}, "notes_on_the_results": {"notes": ["VASP then ran HSE06 on three of the defect's structures and on the perfect cell, with the atoms held. Those are the states that were stable in r²SCAN or might become so, and the hybrid hasn't tested any other charge. The valence-band top is the perfect cell's highest level, moved by r²SCAN's step from its k-point to the true top, and the gap of 1.8 eV is HSE06's by our DFT code. These values leave out spin–orbit coupling, which widens the ground state's gap by 0.03 eV.", "A carrier that is widely spread in r²SCAN isn't shown to be localised in the hybrid. In so small a cell its exchange with itself and the size correction then make its level too deep, so that isn't settled.", "As the Fermi level rises through the gap, the defect's charge goes from +1 to 0, then −1. (+1/0) isn't settled, and came out 1.37 eV above the valence-band top and 0.44 eV below the conduction-band bottom. (0/−1) isn't settled, and came out 1.55 eV above the valence-band top and 0.26 eV below the conduction-band bottom.", "Counting from the valence-band top, the study from r²SCAN's energies, in the same gap, has (+1/0) at 1.57 eV; (0/−1) at 1.65 eV. Not all of that study's levels are settled.", "At a charge of +1, it has 2 Au at 2.35 Å and 2 Ag at 2.54 to 2.77 Å, where O had 2 Au at 2.01 Å and 2 Ag at 2.15 to 2.69 Å, and lies 0.4 Å off the site, and 2 Ag atoms have moved 0.5 to 0.7 Å off their sites. At a charge of 0, with one unpaired electron and 36% of the atoms' spin on one Au, it has 2 Au at 2.36 to 2.41 Å and 2 Ag at 2.53 to 2.75 Å, where O had 2 Au at 2.01 Å and 2 Ag at 2.15 to 2.69 Å, and lies 0.5 Å off the site, and 2 Ag atoms have moved 0.6 to 0.7 Å off their sites. At a charge of −1, with two unpaired electrons and 47% of the atoms' spin on two Au, it has 2 Au at 2.46 to 2.49 Å, 3 Ag at 2.53 to 3.02 Å and 2 O at 2.93 to 3.00 Å, where O had 2 Au at 2.01 Å, 2 Ag at 2.15 to 2.69 Å and 2 O at 2.76 Å, and lies 0.6 Å off the site, and one Ag atom has moved 0.8 Å off its site.", "At a charge of −1, HSE06 leaves a force of 0.9 eV/Å, net of any in the perfect cell, on an atom, so that state might gain up to some tenths of an eV by relaxing.", "At a charge of −1 the extra electrons spread widely from each of the search's usual starting structures that settled in PBEsol, whose conduction band lies too low. So four distorted starting structures were relaxed again at a k-point where that band lies 0.35 eV higher. The lowest structure that kept those electrons localised gave no such state back at the usual k-point, with its atoms held. A DX centre isn't ruled out.", "The remaining notes are on the crystal's structure and ground state.", "Only estimates put some other structures of this formula higher, so one may still be lower. They rest partly on a stored DFT result in VASP's r²SCAN, shifted by a fit to the scale of our DFT code's r²SCAN, and partly on a structure that a learned potential relaxed, and DFT didn't."], "on_the_method": {"known_error": "Twenty donors' levels were 0.13 eV from measured ones on average, but the eight deeper than 0.1 eV were 0.3 off and the worst 1.2."}}, "run_times": {"this_property": ["Our DFT code, r²SCAN single point (8 atoms, 90 k-points): 6 s on 4 vCPUs (AMD EPYC).", "Our DFT code, HSE06 single point with band energies (8 atoms, 147 k-points, bands at 3 k-points): 68 s on 16 vCPUs (AMD EPYC).", "Our DFT code, r²SCAN single point with band energies (8 atoms, 160 k-points, bands at 4 k-points): 8 s on 4 vCPUs (AMD EPYC).", "Our DFT code, r²SCAN DFPT Γ-point phonons, permittivity and Born charges with their ground state (8 atoms, 210 k-points, further k-points of its own for the field's response): 49 s on 16 vCPUs (AMD EPYC).", "pydefect, finite-size charge corrections, 15 runs: 2 to 3 s each on 4 vCPUs (AMD EPYC), summing to 36 s.", "Its runs, timed or not, include those on the perfect crystal, and the semilocal search for the defect's structures."]}}